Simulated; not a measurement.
{"material": "amorphous SiO₂/largely crystalline HfO₂ with an oxide layer of 50% Be and 50% C, at 3.6×10¹⁴ cations/cm²", "family": "thinner and thicker dipole layers between amorphous silica and largely crystalline hafnia", "design": {"dopant": "Be", "codopant": "C", "share": 50, "cations": 4}, "added_cations_1e14_per_cm2": {"Be": 1.81, "C": 1.81}, "method": "Learned potentials made this structure. NEP89 quenched the two films, and PET-MAD relaxed them, and then, with every mass set to 25 u, melted the middle of the stack at 5000 K, held it at 3200 K for 4.5 ps, cooled it to 1400 K in 9 ps and then to 100 K, and relaxed it. r²SCAN at 500 eV (PAW, Γ point, dipole correction) then relaxed it for up to 12 steps, towards 0.12 eV/Å. Atoms tagged 0 stayed where the potentials put them, and those tagged 2 moved as one body. The undoped stacks' and crystalline oxides' values were calculated beforehand in the DFT code, with the same PAW files. A threshold shift is the vacuum step of a blank, which is the same stack with a layer of HfO₂, less this stack's. In trials with C alone, at eight cations a cell, no chain of bonds joined the silica to the hafnia in 12 of 16 cells. The shift of such a cell is that of two separate faces with the oxide between them, and not of a bonded gate stack. About half of the carbon was free CO₂. The blank's layer has as many cations as this one. What HSE06 adds to the blank is taken from a blank with eight. No cell was tested for whether bonds still join the silica to the hafnia.", "check_against_measurements": "At this dose the method failed its check. With La, Al and Y, mean shifts from the blank were 0.165 V off, where predicting no shift gives 0.166, though the three came out in the measured order. From the stack with no layer, which wasn't the check's zero, they were 0.05 V off. The measured values were interpolated or scaled from other doses, and the other elements and quantities are unchecked at this one. No measured shift was compared for Be. No measured shift was compared for C.", "limits": "There is no silicon channel, gate metal or fixed charge, and the layer was put at the interface by hand. The potentials have no explicit long-range electrostatics. PET-MAD's energies favour large dipoles more than r²SCAN's do, so it probably exaggerates differences between layers. The slab's free faces can set its gap. The melt's height is fixed by an assumed volume for each oxide, which the added thickness mostly repeats.", "note": "This is one small glass. Its step scatters from glass to glass by 0.6 to 1.2 V, depending on the layer, so only the mean of many is a prediction. A state's shares are as the DFT code divides it among the atoms, and another division would give other shares.", "zero_of_the_shifts": "The blank only adds HfO₂ to HfO₂, which should shift nothing, yet its vacuum step lies 0.21 ± 0.05 V from that of the stack with no layer, for an unknown cause. So the zero of these shifts is unsure by about that much, and those from the blank were mostly more negative than the measured ones. This layer's mean shift is negative from the blank and positive from the stack with no layer, so the calculation doesn't show which way it moves a threshold.", "threshold_shift_of_all_cells_V": {"mean": -0.078, "standard_error": 0.097, "cells": 120, "mean_from_the_stack_with_no_layer": 0.145}, "r2SCAN": {"vacuum_step_hafnia_less_silica_eV": -0.777, "slab_gap_eV": 4.304, "highest_filled_state_shares": {"O": 0.94, "Si": 0.0, "Hf": 0.06, "Be": 0.0, "C": 0.0}, "lowest_empty_state_shares": {"O": 0.39, "Si": 0.0, "Hf": 0.6, "Be": 0.0, "C": 0.01}, "threshold_shift_V": -0.536, "largest_force_left_eV_per_angstrom": 0.094, "dopants": {"Be": {"effective_coordination_number": 2.6, "oxygen_bond_angstrom": 1.519, "share_of_its_oxygens_on_Si": 0.25, "share_of_its_oxygens_on_Hf": 1.0}, "C": {"effective_coordination_number": 2.99, "oxygen_bond_angstrom": 1.283, "share_of_its_oxygens_on_Si": 0.0, "share_of_its_oxygens_on_Hf": 1.0}}, "Si_O_Si_bridges": 45, "oxygens_on_one_Si": 6, "O_O_bonds": 0}, "structure_from_the_learned_potentials": {"cell_angstrom": [10.5, 10.5, 28.0], "elements": "O Si O Si O O O Si Si Si Si O O O O O O O Si O O O O O O O O Si Si O O O Si Si Si Si O O O O O Si O Si Si O O Si O O O Si Si Si O O Si O O O O O O O O O O Si Si O O Si O O O O Hf O Hf O Hf O O O O O O O Hf O O O O Hf O Hf Hf Hf Hf Hf O O O O O O O O Hf Hf O O O O O O O O Hf Hf O O Hf O Hf O O Hf O Hf O Hf O O Hf O Hf O Hf Hf O Hf O O Be C O Be C O O O O O", "tags": "1110001101110111100011001101110100101100111100011110000000010000010000011221121111111212211212212211222212111121112221121222222221121121221211221111111111", "positions_angstrom": [[8.13, 5.206, 12.296], [1.514, 1.302, 15.122], [6.131, 2.58, 9.533], [8.991, 2.382, 6.51], [5.299, 9.043, 7.41], [9.316, 6.219, 5.424], [2.454, 0.288, 15.977], [7.666, 0.587, 11.759], [4.609, 7.704, 7.992], [1.456, 3.831, 11.548], [5.369, 2.389, 10.936], [2.01, 0.305, 10.78], [9.418, 9.768, 7.772], [10.457, 10.107, 12.192], [6.884, 5.587, 9.683], [5.683, 6.245, 11.792], [4.276, 5.185, 9.74], [3.86, 3.095, 8.298], [1.38, 1.75, 6.869], [6.755, 5.609, 5.417], [0.722, 2.347, 11.625], [4.918, 7.618, 9.589], [10.026, 8.776, 5.423], [5.055, 3.831, 6.158], [5.895, 3.659, 11.751], [8.232, 1.341, 10.418], [8.08, 2.36, 7.864], [5.465, 6.191, 10.185], [9.527, 5.789, 11.69], [9.629, 7.384, 12.097], [10.437, 7.407, 7.622], [8.277, 1.153, 13.111], [5.292, 5.45, 6.09], [2.692, 6.386, 6.441], [2.831, 1.104, 9.627], [8.342, 5.941, 9.05], [6.15, 4.665, 13.997], [9.518, 5.588, 10.058], [0.071, 2.704, 6.783], [8.96, 0.892, 5.806], [1.975, 4.123, 9.987], [1.081, 0.793, 12.034], [3.892, 5.943, 14.08], [9.586, 8.914, 11.514], [9.948, 10.167, 6.274], [8.339, 5.241, 7.609], [8.464, 3.611, 5.591], [7.361, 1.648, 9.085], [8.045, 9.504, 11.572], [1.996, 5.798, 15.125], [5.988, 1.033, 11.818], [4.161, 2.634, 6.776], [5.199, 0.071, 7.924], [8.218, 5.172, 5.99], [0.951, 0.298, 6.271], [2.693, 2.35, 6.104], [10.4, 7.28, 5.991], [2.547, 5.174, 7.534], [3.906, 0.121, 8.903], [10.241, 8.775, 10.028], [8.208, 7.57, 8.891], [5.4, 6.366, 7.457], [3.919, 6.022, 5.407], [6.625, 0.3, 8.632], [1.715, 1.569, 8.433], [3.803, 2.06, 10.651], [4.995, 1.237, 6.798], [9.597, 8.398, 8.622], [3.162, 4.442, 8.862], [3.12, 7.67, 7.335], [1.366, 6.71, 5.59], [6.51, 5.013, 12.478], [4.816, 2.386, 13.902], [1.83, 9.691, 22.588], [1.831, 6.193, 22.593], [8.016, 1.307, 17.226], [3.814, 4.144, 18.421], [1.828, 2.69, 22.589], [3.494, 9.24, 15.294], [5.745, 6.485, 18.72], [3.892, 0.866, 18.52], [4.674, 3.91, 16.578], [2.763, 2.532, 18.465], [2.981, 6.001, 18.327], [2.863, 9.744, 18.703], [4.235, 4.443, 20.579], [4.576, 10.148, 13.956], [9.485, 4.449, 20.578], [2.981, 7.942, 22.164], [2.566, 7.971, 16.784], [0.129, 6.293, 18.953], [9.488, 7.941, 20.58], [10.229, 7.689, 16.793], [2.977, 0.941, 22.162], [6.756, 0.944, 20.776], [1.229, 6.42, 17.064], [0.395, 9.691, 21.059], [5.646, 6.193, 21.064], [3.869, 8.1, 18.332], [9.332, 8.035, 18.458], [9.482, 0.948, 20.576], [1.51, 4.443, 20.774], [9.521, 9.695, 22.527], [9.519, 2.696, 22.529], [7.982, 6.281, 18.951], [9.523, 6.193, 22.535], [5.412, 9.642, 18.971], [8.149, 9.73, 18.583], [9.531, 0.79, 18.518], [9.533, 4.463, 18.402], [6.76, 4.444, 20.773], [10.451, 1.153, 15.617], [5.326, 0.957, 17.046], [7.638, 9.861, 15.48], [4.231, 0.942, 20.579], [7.082, 6.192, 22.592], [4.272, 9.694, 22.537], [2.099, 2.8, 15.242], [3.502, 3.87, 14.408], [8.227, 0.943, 22.161], [0.245, 4.689, 16.921], [4.272, 6.19, 22.532], [8.231, 7.942, 22.163], [1.515, 7.942, 20.773], [2.978, 4.44, 22.163], [7.079, 2.695, 22.59], [6.762, 7.941, 20.775], [5.642, 2.694, 21.063], [7.081, 9.692, 22.59], [6.402, 2.81, 17.078], [10.299, 2.635, 18.906], [5.643, 9.692, 21.064], [7.118, 2.509, 15.165], [0.124, 9.675, 18.902], [0.392, 2.693, 21.06], [7.794, 4.02, 17.653], [8.229, 4.443, 22.162], [1.506, 0.942, 20.772], [8.498, 1.029, 15.088], [0.394, 6.194, 21.063], [5.403, 2.798, 18.94], [6.619, 9.858, 17.212], [4.237, 7.948, 20.582], [4.269, 2.692, 22.531], [4.992, 0.923, 13.382], [6.952, 6.783, 18.368], [7.228, 7.667, 17.482], [6.157, 3.155, 14.195], [2.831, 6.529, 14.437], [1.691, 0.832, 13.539], [0.348, 4.939, 12.064], [2.654, 3.896, 12.632], [2.613, 7.754, 14.148], [4.928, 8.751, 16.624]]}, "structure_after_r2SCAN": {"cell_angstrom": [10.5, 10.5, 28.0], "elements": "O Si O Si O O O Si Si Si Si O O O O O O O Si O O O O O O O O Si Si O O O Si Si Si Si O O O O O Si O Si Si O O Si O O O Si Si Si O O Si O O O O O O O O O O Si Si O O Si O O O O Hf O Hf O Hf O O O O O O O Hf O O O O Hf O Hf Hf Hf Hf Hf O O O O O O O O Hf Hf O O O O O O O O Hf Hf O O Hf O Hf O O Hf O Hf O Hf O O Hf O Hf O Hf Hf O Hf O O Be C O Be C O O O O O", "tags": "1110001101110111100011001101110100101100111100011110000000010000010000011221121111111212211212212211222212111121112221121222222221121121221211221111111111", "positions_angstrom": [[8.138, 5.274, 12.362], [1.623, 1.435, 15.171], [6.158, 2.597, 9.506], [8.991, 2.382, 6.51], [5.299, 9.043, 7.41], [9.316, 6.219, 5.424], [2.658, 0.484, 16.013], [7.786, 0.643, 11.71], [4.609, 7.704, 7.992], [1.499, 3.873, 11.546], [5.437, 2.416, 10.927], [2.077, 0.343, 10.811], [9.418, 9.768, 7.772], [10.567, 10.085, 12.2], [6.877, 5.589, 9.665], [5.683, 6.279, 11.761], [4.279, 5.175, 9.74], [3.86, 3.095, 8.298], [1.38, 1.75, 6.869], [6.755, 5.609, 5.417], [0.832, 2.364, 11.732], [4.905, 7.621, 9.583], [10.026, 8.776, 5.423], [5.055, 3.831, 6.158], [6.054, 3.67, 11.72], [8.312, 1.34, 10.334], [8.08, 2.36, 7.864], [5.46, 6.196, 10.162], [9.541, 5.808, 11.713], [9.677, 7.4, 12.098], [10.437, 7.407, 7.622], [8.523, 1.303, 12.948], [5.292, 5.45, 6.09], [2.692, 6.386, 6.441], [2.862, 1.134, 9.63], [8.342, 5.941, 9.05], [6.0, 4.693, 13.93], [9.494, 5.587, 10.082], [0.071, 2.704, 6.783], [8.96, 0.892, 5.806], [1.958, 4.107, 9.955], [1.166, 0.797, 12.091], [3.952, 6.169, 13.98], [9.656, 8.928, 11.523], [9.948, 10.167, 6.274], [8.339, 5.241, 7.609], [8.464, 3.611, 5.591], [7.369, 1.643, 9.066], [8.128, 9.548, 11.584], [1.973, 5.896, 14.816], [6.11, 1.076, 11.788], [4.161, 2.634, 6.776], [5.199, 0.071, 7.924], [8.218, 5.172, 5.99], [0.951, 0.298, 6.271], [2.693, 2.35, 6.104], [10.4, 7.28, 5.991], [2.547, 5.174, 7.534], [3.906, 0.121, 8.903], [10.261, 8.777, 10.017], [8.208, 7.57, 8.891], [5.4, 6.366, 7.457], [3.919, 6.022, 5.407], [6.625, 0.3, 8.632], [1.715, 1.569, 8.433], [3.872, 2.078, 10.648], [4.995, 1.237, 6.798], [9.597, 8.398, 8.622], [3.162, 4.442, 8.862], [3.12, 7.67, 7.335], [1.366, 6.71, 5.59], [6.519, 5.079, 12.462], [4.775, 2.414, 13.71], [1.88, 9.794, 22.252], [1.881, 6.296, 22.256], [8.054, 1.506, 16.983], [3.818, 4.213, 18.156], [1.879, 2.794, 22.253], [3.446, 9.35, 15.046], [5.79, 6.597, 18.383], [3.883, 0.904, 18.145], [4.66, 4.009, 16.297], [2.787, 2.601, 18.205], [3.0, 6.077, 18.013], [2.923, 9.764, 18.476], [4.286, 4.546, 20.243], [4.602, 10.171, 13.74], [9.535, 4.552, 20.242], [3.031, 8.045, 21.828], [2.584, 8.056, 16.49], [0.172, 6.394, 18.617], [9.539, 8.044, 20.243], [10.258, 7.787, 16.462], [3.028, 1.044, 21.825], [6.806, 1.047, 20.439], [1.234, 6.501, 16.754], [0.445, 9.794, 20.723], [5.696, 6.296, 20.727], [3.917, 8.145, 18.024], [9.379, 8.162, 18.129], [9.532, 1.051, 20.24], [1.56, 4.546, 20.438], [9.572, 9.798, 22.191], [9.57, 2.798, 22.192], [8.024, 6.392, 18.617], [9.573, 6.296, 22.198], [5.469, 9.736, 18.63], [8.239, 9.859, 18.175], [9.66, 0.915, 18.127], [9.554, 4.577, 18.076], [6.81, 4.547, 20.437], [10.571, 1.236, 15.762], [5.4, 1.07, 16.741], [7.719, 10.053, 15.18], [4.282, 1.046, 20.242], [7.132, 6.296, 22.256], [4.322, 9.797, 22.2], [2.163, 2.938, 15.099], [3.614, 4.048, 14.31], [8.277, 1.046, 21.824], [0.253, 4.777, 16.586], [4.322, 6.293, 22.196], [8.282, 8.045, 21.827], [1.565, 8.045, 20.437], [3.028, 4.544, 21.827], [7.129, 2.798, 22.254], [6.812, 8.044, 20.438], [5.692, 2.797, 20.726], [7.131, 9.794, 22.253], [6.446, 2.942, 16.791], [10.342, 2.767, 18.581], [5.693, 9.795, 20.728], [7.14, 2.559, 14.858], [0.188, 9.768, 18.575], [0.443, 2.796, 20.724], [7.828, 4.201, 17.261], [8.28, 4.546, 21.826], [1.557, 1.045, 20.436], [8.619, 1.201, 14.934], [0.445, 6.297, 20.727], [5.46, 2.938, 18.611], [6.634, 9.957, 16.882], [4.287, 8.051, 20.246], [4.319, 2.795, 22.195], [5.038, 0.964, 13.249], [6.998, 6.89, 18.026], [7.267, 7.773, 17.143], [6.12, 3.152, 13.935], [2.82, 6.682, 14.203], [1.728, 0.769, 13.636], [0.344, 4.928, 12.06], [2.762, 4.069, 12.514], [2.532, 7.881, 13.866], [4.93, 8.855, 16.303]]}, "run_times": ["melt and quench of 2 cells with the learned potential PET-MAD, 64 runs (154 atoms): 2,190 to 4,213 s each on 4 vCPUs (AMD EPYC, Intel Xeon).", "r²SCAN relaxation, 121 runs (154 atoms): 111 to 4,008 s each on 16 vCPUs (AMD EPYC, Intel Xeon).", "HSE06 single point, 4 runs (154 atoms): 328 to 388 s each on 16 vCPUs (AMD EPYC)."]}